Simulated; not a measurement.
{"formula": "Si2ON2", "space_group": "Cmc2_1", "property": "band gap under pressure", "method": {"name": "r²SCAN, from cells of slightly less and more volume with the shape and atoms relaxed, at 0 K", "program": "dft", "known_error": "In our tests of r²SCAN on nine mostly stiff crystals without moments, the gap's dE/d ln V was on average 1.0 eV from the measured one and its dE/dP 7 meV per GPa, though a soft crystal's error per GPa can be many times that."}, "notes": ["The remaining notes are on the crystal's structure and ground state.", "The gap in r²SCAN is typically 20 to 30% too narrow, by our tests."], "values": {"gap_slope_with_pressure_meV_per_GPa": 65.4, "gap_slope_with_log_volume_eV": -8.8, "least_direct_gap_slope_with_log_volume_eV": -8.8, "hydrostatic_bulk_modulus_GPa": 135}, "structure": {"cell": {"a": 8.885, "b": 5.502, "c": 4.856}, "sites": [["Si", "8b", 0.1768, 0.1506, 0], ["O", "4a", 0, 0.2108, 0.0513], ["N", "8b", 0.2183, 0.1241, 0.6552]], "relaxed_in": "r²SCAN", "starting_structure": "a measured one from the Crystallography Open Database"}, "ground_state": {"method": "r²SCAN", "program": "dft", "energy_above_hull_meV_per_atom": 0, "band_gap_eV": 5.61, "magnetic_order": "none"}, "notes_on_the_results": {"notes": ["With 2% less and more volume (steps of 0.02 in ln V), and the shape and atoms relaxed, the pressure changes by +2.58 and −2.81 GPa, which is a bulk modulus of 135 GPa. Each 1% of volume changes a by 0.26%, b by 0.42% and c by 0.32%.", "The r²SCAN gap changes by +183 meV when squeezed and by −169 meV when stretched, so dE/d ln V is −8.80 eV and dE/dP is 65.4 meV per GPa.", "The gap stays direct, so the least direct gap has nearly the same slope."]}, "run_times": {"this_property": ["r²SCAN relaxation in a fixed cell, 6 runs (10 atoms, 300 k-points): from 7 s (1 step) to 25 s (5 steps) on 16 vCPUs (AMD EPYC), summing to 1.9 min.", "r²SCAN single point with band energies, 3 runs (10 atoms, bands at 51 k-points): from 5 s (96 k-points) to 5 s (72 k-points) on 4 vCPUs (AMD EPYC), summing to 15 s.", "Together these used 31 vCPU-minutes."]}}